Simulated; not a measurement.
{"formula": "K3AlP2", "space_group": "P-1", "property": "self-trapping of a carrier as a small polaron", "of": {"carrier": "electron"}, "method": {"name": "r²SCAN+rVV10 supercell at one k-point, searched from several distortions in PBEsol, with the carrier's self-interaction avoided by taking its energy from an orbital of the distorted, neutral cell and its forces from a run with a twentieth of it, and corrected for the cell's size", "program": "VASP 6.6.1, with our DFT code for the permittivities, and pydefect 0.10.1 for the correction", "known_error": "In 34 cases in oxides and halides, of which only three were free holes, it agreed with measurement on whether a carrier traps itself."}, "caution": "Some of these results are doubtful; see the notes after them.", "values": {"trapping_energy_eV": null}, "structure": {"cell": {"a": 8.789, "b": 11.744, "c": 15.141, "alpha": 72.58, "beta": 73.25, "gamma": 71.86}, "sites": [["K", "2i", 0.0134, 0.3792, 0.0851], ["K", "2i", 0.0092, 0.425, 0.6597], ["K", "2i", 0.0367, 0.0813, 0.2432], ["K", "2i", 0.1552, 0.0842, 0.807], ["K", "2i", 0.1785, 0.9197, 0.4719], ["K", "2i", 0.2809, 0.2485, 0.8818], ["K", "2i", 0.31, 0.7624, 0.1821], ["K", "2i", 0.3222, 0.398, 0.194], ["K", "2i", 0.326, 0.6217, 0.482], ["K", "2i", 0.3371, 0.573, 0.7448], ["K", "2i", 0.4642, 0.9004, 0.6504], ["K", "2i", 0.4796, 0.1075, 0.0874], ["Al", "2i", 0.0927, 0.8574, 0.9912], ["Al", "2i", 0.1399, 0.2669, 0.4462], ["Al", "2i", 0.3434, 0.6114, 0.9904], ["Al", "2i", 0.3491, 0.2213, 0.5748], ["P", "2i", 0.0126, 0.7072, 0.6568], ["P", "2i", 0.0911, 0.6615, 0.1056], ["P", "2i", 0.1363, 0.1286, 0.5918], ["P", "2i", 0.1722, 0.0128, 0.0377], ["P", "2i", 0.2805, 0.7803, 0.8576], ["P", "2i", 0.3422, 0.3688, 0.4307], ["P", "2i", 0.406, 0.4092, 0.9604], ["P", "2i", 0.4954, 0.828, 0.318]], "relaxed_in": "r²SCAN+rVV10", "starting_structure": "a measured one from the Crystallography Open Database"}, "ground_state": {"method": "r²SCAN+rVV10", "program": "our DFT code", "energy_above_hull_meV_per_atom": 0, "magnetic_order": "none"}, "notes_on_the_results": {"notes": ["The supercell has 96 atoms, and its images lie 12.3 Å apart. In that cell, at one mean-value k-point, away from Γ, VASP relaxed four starting distortions with PBEsol, and then with r²SCAN+rVV10 the lowest that stayed localised. In r²SCAN+rVV10, at that k-point, the undistorted cell's lowest empty orbital is 63% on K and 33% on P, counting only what lies within spheres about the atoms, which would miss much of it if it is s-like. The electron's level is the energy of the lowest empty orbital of the distorted, neutral cell.", "The numbers below aren't settled, and the electron may not be trapped at all, since it is spread over many atoms, and bound only by the correction for the cell's size.", "The electron may trap itself, but gains only 0.12 eV over a free one at the conduction-band bottom, which is within this method's error. Its level lies 0.82 eV below that edge, and the distortion costs 0.70 eV of that. But little of this electron lies on any one atom. Beside defects, such electrons came out up to 1 eV deeper than in HSE06, so it may really be free.", "15% of its orbital is on one P, with 14% on one Al, 29% in all on three K and 13% in all on two more P, up to 5.4 Å away. The first P's bond to Al, of 2.24 Å, lengthens by 0.07 Å, and its 6 bonds to K, of 3.20 to 3.50 Å, change by between −0.08 and +0.07 Å.", "These energies already include pydefect's correction for the cell's small size, mostly for the ions' polarisation beyond it. It lowers the electron's energy by 0.14 eV and deepens its level by 0.29 eV, but those parts depend on the supercell, and only the totals belong to the crystal. The correction uses a high-frequency permittivity of 4.6 to 5.4 by axis, and a static permittivity of 8.7 to 13.0 by axis.", "A lower state may have been missed, since the starting structures covered three of the twelve sites of K.", "Hopping barrier: not settled, since the carrier's equivalent sites lie too far apart for this cell.", "The remaining notes are on the crystal's structure and ground state.", "An estimate puts this formula's other structure higher. It rests on a stored DFT result in our DFT code's r²SCAN, shifted by a fit to the scale of our DFT code's r²SCAN+rVV10. Only the shift depends on a structure that a learned potential relaxed.", "At its size, the gap in r²SCAN+rVV10 is typically 20 to 40% too narrow, by our tests, and can be under half the real one."]}, "run_times": {"this_property": ["Our DFT code, r²SCAN single point, 2 runs (48 atoms): 13 s (8 k-points) and 27 s (32 k-points) on 16 vCPUs (AMD EPYC).", "Our DFT code, r²SCAN single point with band energies, 2 runs (48 atoms, 8 k-points): 16 s (bands at 7 k-points) and 35 s (bands at 40 k-points) on 16 vCPUs (AMD EPYC).", "Our DFT code, r²SCAN DFPT Γ-point phonons, permittivity and Born charges with their ground state (48 atoms, 18 k-points, further k-points of its own for the field's response): 13 min on 16 vCPUs (Intel Xeon).", "pydefect, finite-size charge corrections, 4 runs: 3 to 5 s each on 4 vCPUs (Intel Xeon), summing to 16 s."]}}